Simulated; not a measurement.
{"formula": "LiNpO2(PO4)", "space_group": "P-1", "property": "refractive index and optical absorption", "method": {"name": "r²SCAN by independent particles, moved to HSE06's gap, without excitons, local fields, phonons or spin–orbit coupling", "program": "dft", "known_error": "We have no test on magnets, and in our tests on 54 other crystals with direct gaps over 1.2 eV, it missed the refractive index measured below the gap by 3% on average."}, "notes": ["Spin–orbit coupling, which is left out, splits a partly filled f shell, and may change the gap and this spectrum markedly.", "The onsets share the error of HSE06's gap. We have no test on such magnets, and in our tests on four magnetic dioxides of actinides HSE06 missed the measured gap by 0.3 eV on average.", "Coordinates of k are in the reciprocal axes of the conventional cell.", "The remaining notes are on the crystal's structure and ground state.", "A partly filled 5f shell has several states in r²SCAN, and a calculation can end in one that is up to 0.1 eV per atom above the lowest, with another gap and another ranking of the magnetic orders.", "The ground state's moments on neptunium are the spins alone, without the orbital moments that spin–orbit coupling brings. The real moments on neptunium, and their order, may be quite different, or they may vanish.", "r²SCAN puts the filled 5f levels of neptunium too high and the empty ones too low, so the real gap may be much wider than r²SCAN's, as it was by 1.5 to 2 eV in our tests of three dioxides.", "With spin–orbit coupling a gap in r²SCAN is usually too narrow, so it needn't be nearer the real one than the gap without.", "r²SCAN can choose the wrong magnetic order, or give one to a crystal that really has none."], "caution": "Some of these results are doubtful; see the notes after them.", "values": {"refractive_index_at_long_wavelengths": 1.76, "electronic_permittivity": 3.09, "refractive_index_at_589_nm": 1.79, "refractive_index_at_589_nm_by_polarisation": {"at 40° from a": 1.76, "at 35° from b": 1.78, "at 45° from c": 1.81}, "birefringence_at_long_wavelengths": 0.055, "birefringence_at_589_nm": 0.051, "abbe_number": 37, "onset_of_direct_absorption_at_1_per_μm_eV": 4.76, "onset_above_band_gap_eV": 0.95, "onset_of_direct_absorption_at_10_per_μm_eV": 4.98, "direct_absorption_at_589_nm_per_μm": 0, "efficiency_of_an_ideal_solar_cell_0.5_μm_thick_by_direct_absorption_percent": 0.0}, "structure": {"cell": {"a": 4.954, "b": 5.17, "c": 9.788, "alpha": 89.75, "beta": 82.23, "gamma": 75.64}, "sites": [["Li", "2i", 0.0631, 0.5515, 0.225], ["Np", "1a", 0, 0, 0], ["Np", "1h", 0.5, 0.5, 0.5], ["P", "2i", 0.4216, 0.9818, 0.2581], ["O", "2i", 0.1715, 0.5211, 0.6022], ["O", "2i", 0.2172, 0.1486, 0.1655], ["O", "2i", 0.2171, 0.6761, 0.0145], ["O", "2i", 0.2857, 0.1307, 0.8267], ["O", "2i", 0.3057, 0.7492, 0.3194], ["O", "2i", 0.4474, 0.1638, 0.3753]], "relaxed_in": "r²SCAN", "starting_structure": "a guess, made by putting other elements into another crystal's structure, and relaxing or resizing it with learned potentials"}, "ground_state": {"method": "r²SCAN", "program": "dft", "energy_above_hull_meV_per_atom": 0, "magnetic_order": "ferromagnetic", "kind_of_order_is_decided_in_this_method": false}, "notes_on_the_results": {"notes": ["Every transition is moved up by 2.44 eV, which makes the least direct gap 3.80 eV, as in HSE06. That is also its band gap.", "The transition across r²SCAN's least direct gap, at the zone-boundary point k = (0, 0.5, −0.5), is forbidden or nearly so: its Kane energy 2|p|²/m is under 0.01 eV. No transition at that point up to 3.0 eV higher has a mean Kane energy of 1 eV.", "Direct absorption that is under 1 per μm, but can still matter in a thick piece, begins at the least direct gap of 3.80 eV.", "Some polarisation reaches 1 per μm at 4.74 eV, and at 4.90 eV all of them do, a spread of 0.16 eV. The first polarisation lies at 49° from b and the last at 53° from c, 65° apart.", "Up to 11 eV, the mean ε₂, smoothed by 0.1 eV, has peaks of 2.3 at 5.4 eV, 1.2 at 7.2 eV, 1.8 at 8.6 eV and 1.9 at 10.2 eV.", "The shift exceeds the gap that it corrects, so the strength of the absorption near the edge is uncertain. Where that absorption is strong, the index is uncertain too, even at long wavelengths. In a magnet one shift for all transitions is crude, and those within an ion's own shell, which colour many such crystals, are missing. With Np, spin–orbit coupling could lower the edge by anything from almost nothing to about 1.2 eV, and no value from this spectrum is corrected for that. If p, d or f levels of Np form a band edge, spin–orbit coupling mixes them, which can brighten a weak or forbidden transition, though not one that parity forbids, and can shrink the spread between polarisations. r²SCAN misplaces the f levels of Np, so the transitions from or to them are unreliable.", "The remaining notes are on the crystal's structure and ground state.", "The magnetic order is undecided, since the lowest states are too close to rank with confidence.", "The gap depends on the order: in r²SCAN and on the same k-points, another state, with opposed spins and no net moment, has a gap that is 0.09 eV wider."]}, "run_times": {"this_property": ["HSE06 single point with band energies, 2 runs (18 atoms, 32 k-points, bands at 6 k-points, spin-polarised): 4.1 to 7.6 min each on 16 vCPUs.", "PBEsol+U single point, 2 runs (18 atoms, 12 k-points, spin-polarised): 19 to 35 s each on 4 vCPUs (Intel Xeon).", "PBEsol+U search for the lowest filling of the orbitals (18 atoms, 12 k-points, spin-polarised, light settings): 79 s on 4 vCPUs (Intel Xeon).", "r²SCAN single point with independent-particle optics, 2 runs (18 atoms, 168 k-points, spin-polarised): 2.6 min (1 k-point for the optics, 48 empty bands) and 17 min (77 empty bands, k·p interpolation between the k-points) on 16 vCPUs (Intel Xeon).", "Together these used 8.5 vCPU-hours."]}}